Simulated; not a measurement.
{"formula": "Cu3Al", "space_group": "Fm-3m", "property": "phonon spectrum", "method": {"name": "harmonic phonons by finite displacements in r²SCAN", "program": "The DFT code for the forces and phonopy 4.13 for the interpolation, with our own scripts for the force constants and sums", "known_error": "In our tests on crystals that r²SCAN makes metals without moments, the entropy at 298 K was typically 2% from the measured one and at worst 13% too low (13 crystals), the highest optical frequency at Γ, without any longitudinal shift, typically 4% and at worst 14% (14), and the zone's boundary wasn't tested."}, "notes": ["The force constants are from frozen waves at 6 distinct wavevectors, on a superlattice that is at least 11 Å across. The softest waves were calculated again with more k-points.", "The electrons are smeared by 0.15 eV, which weakens any anomaly that comes from the Fermi surface.", "The sums over the modes are given whether or not the crystal survives to each temperature, and leave out anharmonicity, thermal expansion and the electrons' part.", "The k-points can move a metal's low modes far: in our tests a denser mesh raised one by half in one metal, and made a large imaginary one real in another.", "An instability that the Fermi surface causes between the calculated wavevectors could be missed, as could a weak one to a uniform strain.", "The Debye temperature is that of a Debye spectrum with the same mean frequency, and can lie far from the usual one, which rests on the sound waves.", "A negative frequency is an imaginary one.", "Wavevectors q are in the reciprocal axes of the conventional cell.", "The remaining notes are on the crystal's structure and ground state.", "A real form can lie above another if it is made at high pressure or temperature. DFT can also misrank two forms, as r²SCAN puts rutile above anatase, and hcp Co above bcc."], "caution": "Some of these results are doubtful; see the notes after them.", "structure": {"cell": {"a": 5.782}, "sites": [["Cu", "4a", 0, 0, 0], ["Cu", "8c", 0.25, 0.25, 0.25], ["Al", "4b", 0.5, 0.5, 0.5]], "relaxed_in": "r²SCAN", "starting_structure": "a calculated one from the Materials Project"}, "values": {"has_imaginary_modes": null, "highest_frequency_cm-1": 315, "optical_frequencies_at_gamma_cm-1": [165, 165, 165, 194, 194, 194, 301, 301, 301], "frequencies_at_zone_boundary_cm-1": {"X": [10, 10, 168, 168, 176, 176, 179, 194, 194, 298, 315, 315], "L": [89, 89, 105, 105, 134, 151, 208, 216, 216, 304, 304, 304]}, "dispersion_cm-1": {"(ζ, 0, 0)": {"ζ = 0": [0, 0, 0, 165, 165, 165, 194, 194, 194, 301, 301, 301], "ζ = 1/4*": [56, 56, 66, 137, 137, 162, 193, 208, 208, 300, 302, 302], "ζ = 1/2": [88, 88, 110, 110, 118, 163, 192, 216, 216, 299, 306, 306], "ζ = 3/4*": [45, 45, 146, 146, 153, 172, 189, 207, 207, 298, 312, 312], "ζ = 1": [10, 10, 168, 168, 176, 176, 179, 194, 194, 298, 315, 315]}, "(ζ, ζ, 0)": {"ζ = 0": [0, 0, 0, 165, 165, 165, 194, 194, 194, 301, 301, 301], "ζ = 1/4*": [29, 78, 108, 124, 128, 160, 193, 209, 213, 300, 302, 303], "ζ = 1/2": [18, 94, 95, 141, 160, 167, 194, 199, 209, 306, 306, 308], "ζ = 3/4*": [-17, 92, 126, 131, 164, 172, 194, 194, 217, 304, 312, 312], "ζ = 1": [10, 10, 168, 168, 176, 176, 179, 194, 194, 298, 315, 315]}, "(ζ, ζ, ζ)": {"ζ = 0": [0, 0, 0, 165, 165, 165, 194, 194, 194, 301, 301, 301], "ζ = 1/8*": [33, 33, 76, 140, 154, 154, 200, 200, 207, 301, 302, 302], "ζ = 1/4*": [60, 60, 109, 134, 134, 144, 206, 208, 208, 301, 303, 303], "ζ = 3/8*": [79, 79, 113, 116, 116, 172, 197, 214, 214, 303, 303, 303], "ζ = 1/2": [89, 89, 105, 105, 134, 151, 208, 216, 216, 304, 304, 304]}}, "density_of_states": {"bin_width_cm-1": 20, "percent_of_modes": [0, 2, 4, 6, 7, 7, 6, 9, 9, 9, 15, 0, 0, 0, 1, 24]}, "mean_frequency_cm-1": 185, "mean_frequency_by_element_cm-1": {"Cu": 155, "Al": 273}, "debye_temperature_of_the_mean_frequency_K": 354, "widest_gap_cm-1": 74, "branch_groups": [{"branches": 9, "range_cm-1": [0, 224], "kinetic_energy_percent": {"Cu": 94}}, {"branches": 3, "range_cm-1": [298, 315], "kinetic_energy_percent": {"Al": 81, "Cu": 19}}], "zero_point_energy_meV_per_atom": 34.3, "vibrational_free_energy_meV_per_atom": {"50 K": 34, "100 K": 30, "200 K": 12, "298 K": -17, "600 K": -146, "1000 K": -378}, "vibrational_entropy_J_per_K_mol_atoms": {"50 K": 3.6, "100 K": 10.7, "200 K": 23.4, "298 K": 32.2, "600 K": 49.0, "1000 K": 61.5}, "isochoric_heat_capacity_J_per_K_mol_atoms": {"50 K": 6.4, "100 K": 14.5, "200 K": 21.2, "298 K": 23.1, "600 K": 24.5, "1000 K": 24.8}, "isochoric_specific_heat_at_298_K_J_per_g_K": 0.424, "mean_on_site_force_constant_N_per_m": {"Cu": 107, "Al": 127}, "rms_displacement_along_one_axis_at_298_K_Å": null, "rms_displacement_along_one_axis_at_0_K_Å": null}, "measured": ["Measured on Cu3Al (phase not stated): heat capacity 96.4 J/(mol K) (298 K).", "Measured on Cu3Al (phase not stated): heat capacity 97.24 J/(mol K), or 24.31 J/(K·mol of atoms) (290 to 373 K, mean over 17-100 C)."], "ground_state": {"method": "r²SCAN", "program": "dft", "energy_above_hull_meV_per_atom": 17, "magnetic_order": "none"}, "notes_on_the_results": {"notes": ["No mode is imaginary at the wavevectors that were calculated. Between them the interpolation dips to 17i cm⁻¹ in a few modes, which is probably its own error. Calculated directly at q = (2/3, 2/3, 0), where it gave 17i, the lowest mode is 14 cm⁻¹.", "The zone's boundary is listed only where a wave doubles the cell. The softest mode there has 89% of its kinetic energy on Cu and 11% on Al, and moves the atoms mostly across the wavevector.", "The displacements are unsettled and may be far off, and the sums at 50 to 200 K are less sure than the rest, since they rest on the longest waves, which the interpolation makes too soft.", "A mode at Γ or on the zone's boundary is too soft, beside the calculation's noise, to be sure of its frequency or that it's real.", "The dispersion's lines are in the reciprocal axes of the conventional cell, and run from Γ up to the wave that doubles the primitive cell. A point with * is interpolated, which is least sure for the lowest branches, and can make a real mode imaginary. Here the interpolation may well make the lowest modes too soft.", "The remaining notes are on the crystal's structure and ground state.", "The crystal lies 17 meV per atom above another structure of this formula, one from the Materials Project in space group Pmmn."]}, "run_times": {"this_property": ["r²SCAN single point, 2 runs (4 atoms): 11 s (3,456 k-points) and 15 s (20×20×20 k-mesh) on 4 vCPUs (AMD EPYC).", "r²SCAN single point, 18 runs: from 17 s (4 atoms, 3,456 k-points) to 2.2 min (16 atoms, 864 k-points) on 16 vCPUs (AMD EPYC), summing to 20 min.", "phonopy, phonon spectrum and thermal properties from given force constants (4 atoms): 2 s on 4 vCPUs (AMD EPYC).", "phonopy, phonon density of states from given force constants (4 atoms): 2 s on 4 vCPUs (AMD EPYC).", "phonopy, phonon dispersion from given force constants (4 atoms): 2 s on 4 vCPUs (AMD EPYC).", "Together these used 5.4 vCPU-hours."]}}